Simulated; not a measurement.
{"formula": "C8H12Cl6CuN4S2", "space_group": "P-1", "property": "relaxed structure and formation energy", "method": {"name": "r²SCAN+rVV10", "program": "dft", "known_error": "On molecular and organic crystals with hydrogen in our tests, none with a Hubbard U, it put 14 formation energies 0.1 eV per atom below their measured enthalpies, and made volumes 5% too small, on average. Its competing phases and elements may have used any of our builds. Put on one zero, their energies agreed within 0.13 meV per atom in nine of ten, but about one magnetic run in fifty ended in another state."}, "notes": ["The hull is built from a list of measured and predicted phases of these elements, in the same method. Most of those were relaxed by a learned potential and then loosely by DFT, which in a few left the potential's cell as it was.", "In our tests the cohesive energies of 22 transition metals missed by 0.4 eV per atom on average, and a compound carries its elements' errors in proportion.", "The formation energy leaves out zero-point energy, which matters with so much hydrogen, and in our tests those of compounds rich in N–H bonds lay 0.06 to 0.19 eV per atom below their measured enthalpies.", "The cohesive energy is relative to free atoms, and not to free molecules.", "An organic compound can lie far above the hull and still keep, since its bonds change only over high barriers.", "The groups are judged by their atoms' distances, and leave out bonds to metals.", "A label such as C1 counts that element's sites, in the structure's order.", "The formation energy is relative to fcc Cu, graphite, N₂ molecules, H₂ molecules, orthorhombic S₈ and Cl₂ molecules.", "Our list of phases has no other structure of this formula, so none was compared.", "r²SCAN binds monovalent Cu in halides too weakly against divalent Cu and the metal, by 0.3 to 0.5 eV for each Cu atom in our tests against measurement. So it makes the real CuCl, CuBr and CuI unstable, and halides with less Cu too stable.", "Without a U, the gap in r²SCAN+rVV10 of a compound with moments on an open d shell can be several times too narrow.", "r²SCAN+rVV10 can choose the wrong magnetic order, or give one to a crystal that really has none."], "caution": "Some of these results are doubtful; see the notes after them.", "values": {"formation_energy_eV_per_atom": -0.292, "energy_above_hull_meV_per_atom": 183, "cohesive_energy_eV_per_atom": 4.14, "band_gap_eV": 1.11, "gap_is_direct": true, "least_direct_gap_eV": 1.11, "density_g_per_cm3": 1.91, "volume_Å3_per_atom": 13.29, "magnetic_order": "antiferromagnetic", "kind_of_order_is_decided_in_this_method": false, "net_moment_μB_per_formula_unit": 0.0, "covalent_groups_of_non_metals_per_formula_unit": {"C4H6ClN2S": 2}, "dimensions_of_bonding": 0, "is_polar": false, "nearest_neighbours_Å": {"N–H": 1.01, "C–H": 1.08, "C–N": 1.31, "C–C": 1.35, "C–S": 1.73, "C–Cl": 1.82, "H–Cl": 2.17, "Cu–Cl": 2.24}, "neighbours": {"Cu": "4 Cl (2 at 2.24, 1 at 2.25 and 1 at 2.26 Å) [CuCl₄, with angles of 94, 96, 142 and 146°]", "C1 and C6": "2 H at 1.09 Å (111° apart), 1 C at 1.47 Å and 1 Cl at 1.82 Å (C–C–Cl 110 to 111°)", "C2 and C7": "2 C at 1.35 to 1.47 Å and 1 N at 1.39 Å", "C3 and C8": "1 H at 1.08 Å, 1 C at 1.35 Å and 1 S at 1.73 Å (C–C–S 111 to 112°)", "C4 and C5": "2 N at 1.31 to 1.34 Å (125° apart) and 1 S at 1.73 Å", "N1 and N4": "1 H at 1.03 Å and 2 C at 1.34 to 1.39 Å (C–N–C 114 to 115°)", "N2 and N3": "2 H at 1.01 to 1.02 Å (118 to 119° apart) and 1 C at 1.31 to 1.32 Å", "H1, H4, H6, H7, H9 and H10": "1 C at 1.08 to 1.09 Å", "H2 and H11": "1 N at 1.02 to 1.03 Å, facing 1 Cl at 2.17 to 2.21 Å (N–H···Cl 161 to 167°)", "H3, H5 and H8": "1 N at 1.02 to 1.03 Å, facing 1 Cl at 2.26 to 2.27 Å (N–H···Cl 158 to 170°)", "H12": "1 N at 1.01 Å, facing 1 Cl at 2.50 Å (N–H···Cl 131°)", "S1 and S2": "2 C at 1.73 Å (91° apart)", "Cl1 and Cl6": "1 H at 2.17 to 2.21 Å (bonded to another atom) and 1 Cu at 2.24 to 2.26 Å", "Cl2 and Cl4": "1 Cu at 2.24 to 2.25 Å", "Cl3 and Cl5": "1 C at 1.82 Å"}, "lowest_mixture_of_other_formulas": [{"formula": "NH4Cl", "space_group": "P-43m", "share_of_atoms": 0.545, "formation_energy_eV_per_atom": -0.706, "structure_is_from": "the Materials Project"}, {"formula": "C", "share_of_atoms": 0.242}, {"formula": "CuCl2", "space_group": "C2/m", "share_of_atoms": 0.091, "formation_energy_eV_per_atom": -0.804, "structure_is_from": "the Materials Project"}, {"formula": "S2Cl2", "space_group": "Fdd2", "share_of_atoms": 0.061, "formation_energy_eV_per_atom": -0.269, "structure_is_from": "the Materials Project"}, {"formula": "N2", "space_group": "P4_2/mnm", "share_of_atoms": 0.03, "formation_energy_eV_per_atom": -0.047, "structure_is_from": "the Materials Project"}, {"formula": "S", "share_of_atoms": 0.03}], "energy_above_that_mixture_meV_per_atom": 183}, "structure": {"cell": {"a": 8.144, "b": 10.863, "c": 11.178, "alpha": 64.78, "beta": 78.72, "gamma": 85.35}, "sites": [["Cu", "2i", 0.2097, 0.2777, 0.2981], ["C", "2i", 0.0041, 0.7159, 0.3063], ["C", "2i", 0.1258, 0.6915, 0.3955], ["C", "2i", 0.2202, 0.5795, 0.4451], ["C", "2i", 0.2676, 0.755, 0.5188], ["C", "2i", 0.2993, 0.7675, 0.9263], ["C", "2i", 0.3272, 0.2568, 0.928], ["C", "2i", 0.459, 0.2066, 0.0108], ["C", "2i", 0.4672, 0.0825, 0.1118], ["N", "2i", 0.1529, 0.7891, 0.4391], ["N", "2i", 0.1683, 0.7063, 0.9241], ["N", "2i", 0.3149, 0.8328, 0.5696], ["N", "2i", 0.4064, 0.711, 0.0118], ["H", "2i", 0, 0.3703, 0.7185], ["H", "2i", 0.1346, 0.6114, 0.9965], ["H", "2i", 0.0979, 0.8834, 0.4071], ["H", "2i", 0.1197, 0.2606, 0.6509], ["H", "2i", 0.0954, 0.7542, 0.853], ["H", "2i", 0.2196, 0.1887, 0.9717], ["H", "2i", 0.2285, 0.4913, 0.4232], ["H", "2i", 0.273, 0.9304, 0.5433], ["H", "2i", 0.2887, 0.3607, 0.9108], ["H", "2i", 0.379, 0, 0.1494], ["H", "2i", 0.399, 0.6105, 0.0802], ["H", "2i", 0.4206, 0.8072, 0.6099], ["S", "2i", 0.3431, 0.5931, 0.5492], ["S", "2i", 0.3566, 0.9334, 0.8174], ["Cl", "2i", 0.0394, 0.4458, 0.1936], ["Cl", "2i", 0.0693, 0.1102, 0.2931], ["Cl", "2i", 0.0613, 0.8646, 0.148], ["Cl", "2i", 0.2779, 0.1541, 0.5002], ["Cl", "2i", 0.4047, 0.2628, 0.7611], ["Cl", "2i", 0.4454, 0.4043, 0.2192]], "relaxed_in": "r²SCAN+rVV10", "before_relaxation": {"source": "a measured one from the Crystallography Open Database", "space_group": "P-1", "cell": {"a": 8.168, "b": 10.919, "c": 11.437, "alpha": 64.24, "beta": 80.03, "gamma": 84.72}, "sites": [["Cu", "2i", 0.2032, 0.2787, 0.3021], ["C", "2i", 0.0086, 0.7239, 0.2997], ["C", "2i", 0.1304, 0.6964, 0.3909], ["C", "2i", 0.2231, 0.5847, 0.4413], ["C", "2i", 0.2709, 0.7591, 0.5128], ["C", "2i", 0.2993, 0.7611, 0.929], ["C", "2i", 0.3275, 0.2618, 0.9242], ["C", "2i", 0.4598, 0.2116, 0.0093], ["C", "2i", 0.4684, 0.0911, 0.1114], ["N", "2i", 0.1575, 0.7942, 0.4327], ["N", "2i", 0.1677, 0.7004, 0.9295], ["N", "2i", 0.3189, 0.8358, 0.5621], ["N", "2i", 0.4062, 0.7063, 0.0144], ["H", "2i", 0.0054, 0.3659, 0.7134], ["H", "2i", 0.0449, 0.7176, 0.9691], ["H", "2i", 0.105, 0.8645, 0.4131], ["H", "2i", 0.1077, 0.2487, 0.6593], ["H", "2i", 0.1615, 0.6512, 0.868], ["H", "2i", 0.2238, 0.1958, 0.9703], ["H", "2i", 0.2375, 0.4909, 0.4313], ["H", "2i", 0.2771, 0.8241, 0.659], ["H", "2i", 0.2903, 0.3637, 0.9105], ["H", "2i", 0.3922, 0.0028, 0.1594], ["H", "2i", 0.4051, 0.6394, 0.0617], ["H", "2i", 0.429, 0.8949, 0.5243], ["S", "2i", 0.3476, 0.5963, 0.5452], ["S", "2i", 0.3544, 0.9245, 0.8173], ["Cl", "2i", 0.0311, 0.4493, 0.1985], ["Cl", "2i", 0.0669, 0.1135, 0.2928], ["Cl", "2i", 0.0699, 0.867, 0.1442], ["Cl", "2i", 0.2719, 0.1565, 0.5024], ["Cl", "2i", 0.4034, 0.2617, 0.7662], ["Cl", "2i", 0.44, 0.3982, 0.2221]]}}, "measured": ["The calculation began from the structure of COD 2005002 (Acta Crystallographica C, 1996, doi:10.1107/S010827019501225X)."], "notes_on_the_results": {"notes": ["DFT reaches this structure both by itself and after a learned potential has taken the relaxation's first steps. No distortion of lower symmetry was looked for, except any that an order of spins or orbitals brings, so the crystal may be unstable against one.", "The lowest orders that were compared lie within 1 meV per magnetic atom of each other, so in this method the crystal would order only below about 10 K, if at all, unless other pairs of spins couple more strongly.", "The strongest bonds, judged by their lengths, form separate C₄H₆N₂SCl and CuCl₄ groups, and the shortest contact between those is H–Cl at 2.17 Å. Between atoms other than H it is N–Cl at 3.18 Å.", "The magnetic order is undecided, since the lowest states are too close to rank with confidence.", "The band gap is direct, at the zone-boundary point k = (0.5, 0, 0). The conduction bands are as low at the zone-boundary point k = (0.5, −0.5, 0), to within 0.01 eV. Here k is in the reciprocal axes of the conventional cell."]}, "run_times": {"relaxation_and_ground_state": ["The learned potential PET-MAD, first guess at the structure, which DFT may not use (66 atoms): 42 s on 4 vCPUs (AMD EPYC).", "r²SCAN+rVV10 single point, 23 runs: from 9 s (66 atoms, 12 k-points, spin-polarised, light settings) to 46 s (132 atoms, 6 k-points, spin-polarised, light settings) on 16 vCPUs, summing to 8.0 min.", "r²SCAN+rVV10 relaxation, 5 runs (66 atoms, spin-polarised): from 34 s to 3.1 min (both of those: 48 k-points, 2 steps) on 16 vCPUs, summing to 7.2 min.", "r²SCAN+rVV10 single point with band energies, 2 runs (66 atoms, 48 k-points, spin-polarised): 6.6 min (bands at 77 k-points) and 7.3 min (bands at 69 k-points) on 16 vCPUs (Intel Xeon).", "Together these used 7.8 vCPU-hours."]}}